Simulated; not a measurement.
{"formula": "Co2MnSb", "space_group": "Fm-3m", "property": "magnetic ground state among collinear orders", "method": {"name": "r²SCAN", "program": "dft", "known_error": "On metals of V to Ni other than oxides and halides in our tests, it told rightly whether a magnet has a net moment or is an antiferromagnet in 82 of 96, made strong magnets' net moments 14% too large on average, and gave moments to 13 of 22 that have no magnetic order."}, "notes": ["The moments are spins alone, and a site's is that within a sphere whose radius is about 0.4 of its atom's shortest bond.", "The values with spin–orbit coupling rest on a further run, with no atom moved and the spins started along c. All the others leave it out.", "The polarisation is averaged over about 0.1 eV.", "r²SCAN can give a metal moments that are too large, or that the real one lacks, and can choose the wrong order."], "caution": "Some of these results are doubtful; see the notes after them.", "values": {"magnetic_order": "ferromagnetic", "kind_of_order_is_decided_in_this_method": true, "net_moment_μB_per_formula_unit": 6.0, "magnetisation_T": 1.31, "site_moments_μB": {"Co": 1.29, "Mn": 3.6}, "spin_polarisation_at_fermi_level_percent": 100, "whole_band_gap_of_the_insulating_spin_eV": 1.39, "with_spin_orbit": {"sizes_of_spin_moments_μB": {"Co": 1.29, "Mn": 3.6}, "net_spin_moment_μB_per_formula_unit": 6.0}, "without_it_on_the_same_k_points": {"sizes_of_spin_moments_μB": {"Co": 1.29, "Mn": 3.6}, "net_spin_moment_μB_per_formula_unit": 6.0}, "list_of_orders": [{"order": "parallel spins", "energy_meV_per_magnetic_atom": 0}, {"order": "spins opposed in 1/4 of the Co–Mn pairs at 2.59 Å and 1/3 of the Co–Co pairs at 2.99 Å", "energy_meV_per_magnetic_atom": 154}, {"order": "spins opposed in 1/4 of the Co–Mn pairs at 2.59 Å and half of the Co–Co pairs at 2.99 Å", "energy_meV_per_magnetic_atom": 213}]}, "structure": {"cell": {"a": 5.973}, "sites": [["Co", "8c", 0.25, 0.25, 0.25], ["Mn", "4a", 0, 0, 0], ["Sb", "4b", 0.5, 0.5, 0.5]], "relaxed_in": "r²SCAN", "starting_structure": "a calculated one from the Materials Project"}, "ground_state": {"method": "r²SCAN", "program": "dft", "energy_above_hull_meV_per_atom": 0}, "notes_on_the_results": {"notes": ["By their coarse meshes of k-points, the list's energies can be several meV off.", "This is the lowest state found from eight collinear starts. The list's distances and energies, per Co or Mn atom, are from rougher runs with fewer k-points, on the structure relaxed from parallel spins. With the two compared states relaxed and with the full k-points, the best other state of short period lies 210 meV per Co or Mn atom higher. An order that turns over less often, as with two layers up and two down, lies closer to parallel spins, at +154 meV per Co or Mn atom in the rougher runs, but isn't counted as the best other state. The list leaves out further states, from +246 up.", "It is a half-metal, with its gap in the minority spin."]}}